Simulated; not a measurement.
{"film": "amorphous Ga–Zn oxide (Ga:Zn = 1:2)", "defect": "an oxygen vacancy", "series": "Oxygen vacancies in amorphous Ga–Zn oxide (Ga:Zn = 1:2), from site to site", "method": "Plane-wave PAW DFT in our DFT code, at the one k-point (¼, ¼, ¼) and at the film's own fixed lattice. r²SCAN found the structures, with the middle of a smooth cutoff at 330 eV in the searches and then at 540 eV. HSE06, DD-PBE0 and HISS are single points at those structures, at 510 eV. DD-PBE0 has 1/ε∞ = 0.302 of exact exchange, by the film's calculated ε∞, and HISS is a double range-separated hybrid. An even number of electrons was relaxed without spin, and then tested for a lower magnetic state in r²SCAN, but in the hybrids only at saddles with a narrow gap. \"HSE06, relaxed\" is no single point, but has each structure converged again in HSE06. At each charge DFT relaxed starting structures about the site, and for a full shell that stayed there a learned potential proposed more. The lowest form at the site was taken, which needn't be the lowest in the cell. Where hops were searched, it then settled, step by step, into any lower minimum that it reaches with its electrons kept, either over less than 0.2 eV or, if that minimum is no hop away, by a way no higher than its lowest hop. Values are for the settled form unless they say otherwise. A vacancy lies at that O site of the perfect film which is left over when all O are matched to those by the least movement, so it can move while trapped electrons stay on some of the same metals. An ionised one often settles at another site, and its main level then includes that move. Annealing, which wasn't done, would let an ionised one find lower sites and the glass close up further about it, and so raise its levels. A formation energy has the Fermi level at the conduction edge, counts O from ½O₂ and H from ½H₂ at rest, and has Kumagai and Oba's correction for a charge's images. A level (q/q′) is the Fermi level at which those charges tie. Levels are counted from the same method's conduction edge in the perfect cell, with its atoms at rest, so a negative one is in the gap and a positive one in the band. That edge is at Γ, from a 2×2×2 mesh. Electrons that spread over more than a quarter of the atoms are the band's, and give no value. Atoms' shares and charges, lengths and harmonic wavenumbers are r²SCAN's. A free energy adds the ideal gas and three modes for each atom that comes or goes, and no other change in the film's vibrations or edges. To see whether the glass itself had relaxed, each full shell's form was undone, with any missing O put back in the best of up to 25 holes. A form one hop away wasn't, and may include such a gain. It's the end of one of the lowest few hops, and others may end lower. In, Ga and Zn count as bonded to O within 2.65, 2.35 and 2.5 Å, and to H within 2.45, 2.2 and 2.25. A bond to O is broken or made if it passes that by 0.15 Å on both sides. Coordinates are in Å from the O, the vacant site, the H or the middle of two H.", "film's_making": "The film is modelled by 7 cubic, periodic and stoichiometric cells of 156 atoms, with no surface and no hydrogen of their own. A learned potential cooled each from a melt, at 30 K/ps from 1,900 to 700 K, at no pressure. Most compositions were cooled more slowly, but those like this one then tend to crystallise. 1 more of this film's cells was dropped for beginning to crystallise. r²SCAN relaxed the cells to zero pressure, though a cube keeps a shear stress of about 1 GPa, and aged them: it put a vacancy (neutral, and +2) or a proton at each O, or a hydride beside each metal atom, relaxed, undid that and relaxed again, and kept any form that was over 0.04 eV lower with no O–O or metal–metal bond. A wider search can still find lower ones. A sputtered or ALD film isn't made so, and its structure may differ.", "known_errors": "At 34 sites r²SCAN's search was repeated with twice the effort and another seed. Of their 60 forms, 49 kept their energy within 0.05 eV. Seven came out lower, by up to 0.4 eV (about 30% of r²SCAN's gap), and four higher, by up to 0.75. Forms in five compositions were relaxed again in cells eight times as large, in r²SCAN at the lower cutoff and with no new search. Some bare vacancies then gave their electrons to the band, and fell by 0.4 to 1.5 eV (30% of r²SCAN's gap or more), so the small cell can hold forms that a film wouldn't. They were all three neutral ones whose filled level lay within 0.3 eV of the conduction edge, three of 13 from there to 0.7, and seven of nine at +1 within 0.6, but none of 13 deeper forms. With electrons kept at the defect, 39 levels moved by 0.05 eV (root mean square; 4% of that gap), and 81 formation energies by 0.06, but 20 others, in which more than five atoms move over 0.5 Å, by 0.18 (15%). At the same structures, 16 r²SCAN levels differed in VASP by 0.04 eV, and 40 formation energies by 0.07 (root mean squares; 3 and 5% of the gap). From each method's conduction edge, 29 levels lay on average 0.57 eV higher in r²SCAN than in the RPA with G₀W₀'s edge, and 0.40 higher in HSE06 (19 and 14% of G₀W₀'s gap). DD-PBE0's and HISS's differed from the RPA's by 2 and 5% of it (root mean squares), though their gaps are 17% wider. Where the ionised vacancy barely stays at its site, how far it settles depends on the search. ", "lab_check": "We found no measured thermodynamic level or formation energy of this defect in an amorphous film, so those and their trends with composition are unchecked. In crystalline ZnO, each method makes the vacancy deep, with no stable +1 charge, as is observed. Its filled level's depth there was 32% (1.0 eV) less than its absorption peak's energy in HSE06, which misses our bar of 0.8 eV, and 9 to 11% less in DD-PBE0 and HISS. With no bar set, 53 neutral vacancies' filled levels in amorphous InGaZnO₄ were compared with the mean optical depths of states in two sorts of transistor, which were put down to vacancies only by comparison with DFT. On average HSE06's were 17 and 31% too shallow, DD-PBE0's 36 and 13% too deep, and HISS's within 15%. HSE06's gap of amorphous InGaZnO₄ is 21% under measured ones, and DD-PBE0's and HISS's are 8 to 9% over.", "cell": {"atoms": "Ga24 Zn48 O84", "side_Å": 12.61, "film's_density_g/cm³": 5.14}, "site": "cell 3, site 124 (GaZn3), an O that was chosen at random, apart from its cell's others", "that_O_in_the_perfect_film": {"its_metals_(and_how_many_O_each_has)": "Ga at 1.87 Å (4 O), Zn at 1.99 Å (4 O), Zn at 2.20 Å (4 O), Zn at 2.21 Å (4 O)", "Bader_charge_e": -1.29, "electron's_potential_energy_over_the_mean_at_O_eV": -0.26, "atoms_within_3.5_Å_xyz": "O 0.00 0.00 0.00; Ga 0.11 -0.98 -1.59; Zn 0.48 0.17 1.92; Zn -1.97 -0.06 0.99; Zn 2.02 0.82 -0.38; O 1.79 -0.27 -2.08; O -1.16 -0.83 2.54; O 0.17 2.22 2.00; O 0.36 -2.77 -1.07; O -0.09 1.86 -2.64; O -0.96 -0.85 -3.07; O -2.55 1.75 1.51; O 2.08 2.78 -0.32"}, "cell's_gap_eV": {"r²SCAN": 1.33, "HSE06": 2.56, "DD-PBE0": 3.78, "HISS": 3.45, "HSE06, relaxed": 2.59}, "calculated_static_permittivity_in_the_correction": 10.6, "charges": [{"charge": "+2", "starting_structures": "27, of which 2 went to another place or bonding", "film's_change": {"furthest_move": "O by 1.37 Å", "move_over_0.5_Å": "4 O, 1 Ga and 5 Zn", "bonds_broken": "1 Ga–O and 2 Zn–O", "bonds_made": "1 Ga–O and 3 Zn–O"}, "atoms_within_3.5_Å_xyz": "O 0.58 1.61 0.85; Zn 2.11 0.97 -0.19; Zn 0.28 0.53 2.36; O 1.78 -0.20 -1.95; Zn -2.32 -0.13 1.37; O -1.13 -0.85 2.56; Ga 0.70 -1.67 -2.33; O 0.38 -2.81 -0.91; O -0.14 1.90 -2.66; O -2.73 1.35 -1.64; O -2.48 1.79 1.63", "formation_energy_eV": {"r²SCAN": 4.36, "HSE06": 4.66, "DD-PBE0": 5.69, "HISS": 5.51, "HSE06, relaxed": 4.71}, "of_which_the_images'_correction_in_r²SCAN_eV": 0.46, "a_lower_form_one_hop_away": {"hop": "the vacancy moves", "barrier_in_r²SCAN_eV": 0.53, "formation_energy_eV": {"r²SCAN": 3.19, "HSE06": 3.51, "DD-PBE0": 4.53, "HISS": 4.3, "HSE06, relaxed": 3.52}}}, {"charge": "+1", "starting_structures": "7, of which 1 gave electrons to the conduction band", "trapped_electrons": {"of_the_highest_filled_level": "Ga with 3 O has 30% (and gains 0.50 e), Zn with 3 O has 16% (and gains 0.18 e)", "closest_of_those_metals": "Ga–Zn at 3.03 Å, against 3.43 in the perfect film"}, "film's_change": {"furthest_move": "O by 1.20 Å", "move_over_0.5_Å": "5 O and 6 Zn", "bonds_broken": "1 Ga–O and 5 Zn–O", "bonds_made": "5 Zn–O"}, "trapped_electrons'_Kohn–Sham_level_eV": {"r²SCAN": -1.22, "HSE06": -1.97, "DD-PBE0": -3.08, "HISS": -2.63, "HSE06, relaxed": -1.87}, "formation_energy_eV": {"r²SCAN": 4.33, "HSE06": 4.41, "DD-PBE0": 4.93, "HISS": 4.89, "HSE06, relaxed": 4.43}, "of_which_the_images'_correction_in_r²SCAN_eV": 0.07}, {"charge": "0", "starting_structures": "35, of which 4 gave electrons to the conduction band", "trapped_electrons": {"of_the_highest_filled_level": "Ga with 3 O has 24% (and gains 0.74 e), Zn with 3 O has 20% (and gains 0.41 e)", "closest_of_those_metals": "Ga–Zn at 2.47 Å, against 3.43 in the perfect film"}, "film's_change": {"furthest_move": "O by 1.13 Å", "move_over_0.5_Å": "5 O, 6 Zn and 1 Ga", "bonds_broken": "1 Ga–O and 6 Zn–O", "bonds_made": "5 Zn–O"}, "atoms_within_3.5_Å_xyz": "Ga -0.37 -0.77 -1.14; Zn -1.78 -0.23 0.81; O 1.41 -0.17 -1.44; O 0.69 1.81 1.11; Zn 2.13 1.05 -0.03; Zn 0.24 0.52 2.41; O 0.21 -2.69 -1.02; O -1.15 -0.87 2.56; O -1.14 -0.60 -2.90; O -2.40 1.70 1.58; O -0.08 1.94 -2.74; Ga 1.34 0.84 -3.01", "trapped_electrons'_Kohn–Sham_level_eV": {"r²SCAN": -1.01, "HSE06": -1.74, "DD-PBE0": -2.81, "HISS": -2.31, "HSE06, relaxed": -1.76}, "formation_energy_eV": {"r²SCAN": 3.6, "HSE06": 3.38, "DD-PBE0": 3.42, "HISS": 3.55, "HSE06, relaxed": 3.37}}], "level_(+2/0)_from_the_conduction_edge_eV": {"r²SCAN": -0.38, "HSE06": -0.64, "DD-PBE0": -1.14, "HISS": -0.98, "HSE06, relaxed": -0.67}, "that_level_with_the_lower_forms_one_hop_away_eV": {"r²SCAN": 0.21, "HSE06": -0.07, "DD-PBE0": -0.56, "HISS": -0.37, "HSE06, relaxed": -0.07}, "stable_charge_at_the_conduction_edge,_before_any_hop": {"r²SCAN": "0", "HSE06": "0", "DD-PBE0": "0", "HISS": "0", "HSE06, relaxed": "0"}, "those_methods_agree_on_it": true, "levels_with_every_charge_at_the_chosen_site_eV": {"(+2/+1)": {"r²SCAN": -0.03, "HSE06": -0.25, "DD-PBE0": -0.76, "HISS": -0.63, "HSE06, relaxed": -0.28}, "(+1/0)": {"r²SCAN": -0.73, "HSE06": -1.03, "DD-PBE0": -1.52, "HISS": -1.34, "HSE06, relaxed": -1.06}}, "correlation_energy_U_there,_the_second_electron's_level_less_the_first's_eV": {"r²SCAN": -0.7, "HSE06": -0.78, "DD-PBE0": -0.76, "HISS": -0.71, "HSE06, relaxed": -0.78}, "notes": ["At charge 0, the film doesn't go back once the defect is undone, but in r²SCAN stays 0.38 eV over where it began.", "In r²SCAN, the other charge is the stable one after that hop."], "note_on_the_runs": "A run of rough relaxations has up to four, with the time of all and the steps of the longest.", "run_times": ["rough r²SCAN relaxations of a search, in our DFT code, 45 runs (155 to 156 atoms): 56 to 1,452 s each on 4 vCPUs (AMD EPYC, Intel Xeon).", "relaxations with a learned potential, and not DFT, 2 runs (155 atoms): 5 s each on one shared H100.", "r²SCAN relaxation and single point, in our DFT code, 5 runs (155 to 156 atoms): 153 to 514 s each on 8 vCPUs (AMD EPYC, Intel Xeon).", "single points in HSE06, DD-PBE0, HISS, with the search for lower states, in our DFT code, 4 runs (155 to 156 atoms): 38 to 97 s each on one H100.", "HSE06 relaxation and single point, in our DFT code, 4 runs (155 to 156 atoms): 19 to 45 s each on one H100.", "the molecule O₂ in each method, in our DFT code (2 atoms): 43 s on one H200.", "r²SCAN force constants by finite differences, in our DFT code (156 atoms): 138 s on 8 vCPUs (AMD EPYC).", "single points in r²SCAN, HSE06, DD-PBE0, HISS, with the search for lower states, in our DFT code (156 atoms): 112 s on one H100.", "single points in HSE06, with the search for lower states, in our DFT code (156 atoms): 38 s on one H100."]}